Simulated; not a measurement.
{"formula": "MnPtHfO6", "space_group": "P4_2nm", "property": "a calculation that gave no result", "of": {"calculation": "magnetocrystalline anisotropy", "settings": {"functional": "r2SCAN", "self-consistent": false}}, "method": {"name": "magnetocrystalline anisotropy, for the crystal as relaxed in r²SCAN+U (U = 1.7 eV on Mn)", "program": "dft"}, "notes": ["The remaining notes are on the crystal's structure and ground state.", "In our tests on oxides, the gap in r²SCAN with a U missed measured ones by 0.5 eV on average, and was about as often too wide as too narrow.", "r²SCAN+U can choose the wrong magnetic order, or give one to a crystal that really has none."], "structure": {"cell": {"a": 4.623, "c": 9.202}, "sites": [["Mn", "2a", 0, 0, 0], ["Pt", "2a", 0, 0, 0.3369], ["Hf", "2a", 0, 0, 0.6658], ["O", "4c", 0.1834, 0.1834, 0.1615], ["O", "4c", 0.1935, 0.1935, 0.8425], ["O", "4c", 0.208, 0.208, 0.5011]], "relaxed_in": "r²SCAN+U (U = 1.7 eV on Mn)", "starting_structure": "a calculated one from the Alexandria database"}, "ground_state": {"method": "r²SCAN+U", "program": "dft", "energy_above_hull_meV_per_atom": 67, "magnetic_order": "antiferromagnetic"}, "notes_on_the_results": {"notes": ["The anisotropy is not settled, since the spins' response to spin–orbit coupling comes out unstable. An unstable response may be the method's fault, or the calculated collinear order may be no minimum."]}, "run_times": {"this_calculation": ["r²SCAN single point with force-theorem magnetic anisotropy, stopped by an error, 3 runs (36 atoms, 32 k-points, spin-polarised): 3.0 to 3.6 min each on 16 vCPUs (AMD EPYC), summing to 9.8 min."]}}